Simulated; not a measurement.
{"formula": "BaZnAsF", "space_group": "P4/nmm", "property": "large polarons", "method": {"name": "r²SCAN, by Fröhlich's model and Feynman's solution of it, from the band masses, the Born charges and the vibrations at Γ", "program": "dft", "known_error": "In our tests on six simple semiconductors and halides, the electrons' coupling lay within 20% of the value that follows from measurements in five (listed by Devreese, arXiv:cond-mat/0004497) and was half of it in CuCl (whose measured phonon we took from memory), and holes, edges of d or f bands and compounds of Pb, Bi or Po weren't tested."}, "notes": ["Spin–orbit coupling is left out. Where the edge is made of the p, d or f levels of As, it can change a mass severalfold, and the other values change with the mass.", "Masses are in electron masses, at the polar phonons' energy from each band edge, and α is the Fröhlich coupling. The model leaves out short-range forces, which can trap a carrier whatever its α."], "caution": "Some of these results are doubtful; see the notes after them.", "values": {"electron_frohlich_coupling": 1.07, "electron_polaron_binding_meV": 32, "electron_polaron_mass_m_e": 0.29, "hole_frohlich_coupling": null, "hole_polaron_binding_meV": null, "hole_polaron_mass_m_e": null, "mean_longitudinal_polar_phonon_meV": 29}, "structure": {"origin_choice": 2, "cell": {"a": 4.234, "c": 9.565}, "sites": [["Ba", "2c", 0.25, 0.25, 0.3366], ["Zn", "2a", 0.75, 0.25, 0], ["As", "2c", 0.25, 0.25, 0.8455], ["F", "2b", 0.75, 0.25, 0.5]], "relaxed_in": "r²SCAN", "starting_structure": "a calculated one from the Materials Project"}, "ground_state": {"method": "r²SCAN", "program": "dft", "energy_above_hull_meV_per_atom": 0, "magnetic_order": "none"}, "notes_on_the_results": {"notes": ["ε∞ is 6.95 and ε₀ is 16.4, and 1/ε∞ − 1/ε₀, as a mean over directions, is 0.0860. The longitudinal polar modes that screen most lie between 20 and 42 meV.", "Electrons, at Γ: the conductivity mass is 0.23, and α uses ⟨√m⟩² = 0.28. Summed over the polar modes, α is 1.07, and with a mean phonon of 30 meV the length √(ħ/2mω) is 21.4 Å. The polaron is bound by 32.1 meV, and its mass is 0.29. With the band's anisotropy, the coupling is taken to add to the polaron's mass as α = 1.29 would in a round band. By direction and band, the masses run from about 0.16 to 1.8 or more, so one mass stands for them only roughly.", "Holes, at Γ: their bands are flat in some direction, so they have no mass, and the model doesn't apply.", "With so narrow a calculated gap, ε∞ and a light band's mass can be far off, and the polarons' values with them.", "The remaining notes are on the crystal's structure and ground state.", "At its size, the gap in r²SCAN is typically 20 to 40% too narrow, by our tests, and can be under half the real one."]}, "run_times": {"this_property": ["r²SCAN DFPT Γ-point phonons, permittivity and Born charges with their ground state (8 atoms, 256 k-points, 1,024-point k-mesh for the field's response in a reduced basis): 3.3 min on 16 vCPUs (Intel Xeon).", "r²SCAN single point with band energies (8 atoms, 128 k-points, bands at 49 k-points): 7 s on 4 vCPUs (AMD EPYC).", "Together these used 53 vCPU-minutes."]}}